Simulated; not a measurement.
{"formula": "CsCaICl2", "space_group": "P4/mmm", "property": "electric field gradients and quadrupole couplings", "method": {"name": "r²SCAN+rVV10", "program": "dft", "known_error": "In our tests on 74 crystals, 83 quadrupole couplings of various elements lay typically 10% from the measured ones, and within 25% four times in five, though small ones can be far off."}, "notes": ["The gradients are for atoms at rest. Vzz is the tensor's principal value of largest size. A coupling is the size of eQVzz/h, for the isotope's tabulated quadrupole moment Q (Stone, IAEA, INDC(NDS)-0833, 2021).", "Spin–orbit coupling is left out, which can move the gradients at and beside I. In our tests it moved some heavy elements' by next to nothing, and Bi's in Bi₂Se₃ by over half.", "The remaining notes are on the crystal's structure and ground state.", "The gap of a halide in r²SCAN+rVV10 is typically 25 to 35% too narrow, by our tests.", "With spin–orbit coupling a gap in r²SCAN+rVV10 is usually too narrow, so it needn't be nearer the real one than the gap without."], "values": {"sites": {"Cs": {"Vzz_1e21_V_per_m2": 3.1, "asymmetry": 0.0, "isotope": "133Cs", "quadrupole_coupling_size_MHz": 0.257, "highest_NQR_line_MHz": 0.055}, "Ca": {"Vzz_1e21_V_per_m2": 2.04, "asymmetry": 0.0, "isotope": "43Ca", "quadrupole_coupling_size_MHz": 2.01, "highest_NQR_line_MHz": 0.431}, "I": {"Vzz_1e21_V_per_m2": 11.1, "asymmetry": 0.0, "isotope": "127I", "quadrupole_coupling_size_MHz": 185, "highest_NQR_line_MHz": 55.5}, "Cl": {"Vzz_1e21_V_per_m2": 3.82, "asymmetry": 0.41, "Vzz_axis": "at right angles to c (towards a neighbouring Ca)", "isotope": "35Cl", "quadrupole_coupling_size_MHz": 7.54, "highest_NQR_line_MHz": 3.87}}}, "structure": {"cell": {"a": 5.407, "c": 6.138}, "sites": [["Cs", "1a", 0, 0, 0], ["Ca", "1d", 0.5, 0.5, 0.5], ["I", "1c", 0.5, 0.5, 0], ["Cl", "2e", 0, 0.5, 0.5]], "relaxed_in": "r²SCAN+rVV10", "starting_structure": "a calculated one from the Alexandria database"}, "ground_state": {"method": "r²SCAN+rVV10", "program": "dft", "energy_above_hull_meV_per_atom": 43, "magnetic_order": "none"}, "notes_on_the_results": {"notes": ["By Löwdin's projections, Cl's p orbital along the axis of Vzz holds 1.81 electrons, and the two across it 1.88 each on average. These counts move charge from anions to cations, so they compare only between sites with like neighbours, and to about 0.03 electron. In our tests an imbalance of under 0.2 electron followed the gradient poorly."]}, "run_times": {"this_property": ["r²SCAN+rVV10 single point with electric field gradients (5 atoms, 200 k-points): 11 s on 4 vCPUs (Intel Xeon).", "r²SCAN+rVV10 single point (5 atoms, 200 k-points): 7 s on 4 vCPUs (Intel Xeon).", "Together these used 72 vCPU-seconds."]}}